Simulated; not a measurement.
{"formula": "YMo2SbO9", "space_group": "C2/c", "property": "point defect", "of": {"defect": "Sb vacancy"}, "method": {"name": "r²SCAN supercell at one k-point, searched from several starting structures in PBEsol, corrected for its size, and set against HSE06's band edges", "program": "VASP 6.6.1, with our DFT code for the band edges and the permittivity, and pydefect 0.10.1 for the correction"}, "notes": ["Charges from +3 to −3 were calculated, in a supercell of 52 atoms whose images lie 9.6 Å apart. There, at one mean-value k-point, away from Γ, VASP relaxed 41 defect structures with PBEsol, and then, with r²SCAN, the best at each charge that the defect held. A relaxation stops, often at its first step in the second functional, once it is predicted to gain under 4 meV more in the first or 8 meV in the second, and that gain is counted. One that runs out of steps may have up to 50 meV left. The size correction (after Kumagai and Oba) uses a static permittivity of 9.2 to 13.6 by axis.", "Only the nearest neighbours are listed, so longer bonds may be left out.", "The remaining notes are on the crystal's structure and ground state.", "In a wide-gap oxide of Ti, V, Nb, Ta, Mo or W, the gap in r²SCAN is typically 0 to 15% below the measured edge of absorption, by our tests."], "caution": "Some of these results are doubtful; see the notes after them.", "values": {"stable_charges": null, "transition_levels": null, "formation_energy_with_fermi_level_at_valence_band_top_eV": null, "formation_energy_with_fermi_level_in_mid_gap_eV": null}, "structure": {"cell": {"a": 12.914, "b": 14.119, "c": 10.712, "beta": 123.86}, "sites": [["Y", "4e", 0, 0.1258, 0.25], ["Y", "4e", 0, 0.6714, 0.25], ["Mo", "8f", 0.1533, 0.1067, 0.0267], ["Mo", "8f", 0.2464, 0.1879, 0.6957], ["Sb", "8f", 0.135, 0.4822, 0.5343], ["O", "8f", 0.0182, 0.4416, 0.6011], ["O", "8f", 0.0806, 0.0147, 0.899], ["O", "8f", 0.0831, 0.2141, 0.9341], ["O", "8f", 0.1176, 0.263, 0.2729], ["O", "8f", 0.1343, 0.0883, 0.176], ["O", "8f", 0.1402, 0.1648, 0.5046], ["O", "8f", 0.1791, 0.269, 0.7549], ["O", "8f", 0.1876, 0.4085, 0.9231], ["O", "8f", 0.2133, 0.4232, 0.2013]], "relaxed_in": "r²SCAN", "starting_structure": "a calculated one from the Materials Project"}, "ground_state": {"method": "r²SCAN", "program": "our DFT code", "energy_above_hull_meV_per_atom": 0, "magnetic_order": "none"}, "notes_on_the_results": {"notes": ["The band edges are HSE06's, by our DFT code, 4.2 eV apart. Aligned by the mean electrostatic potential, HSE06's valence-band top lies 0.44 eV below r²SCAN's, and its conduction-band bottom 0.36 eV above r²SCAN's, whose gap is 3.43 eV with the supercell's settings. These values leave out spin–orbit coupling, which hardly changes the ground state's gap. Unless it is said below, a deep level stays put while those edges move, so its depth changes by that edge's shift.", "The defect's levels aren't settled, since at a charge of +3 the whole cell rearranged. Started from the same rearrangement, the perfect supercell gains nothing that matters in PBEsol, so the rearrangement is the defect's own, and reaches too far for this cell.", "The study goes on without counting those runs of the defect, so none of the numbers below is settled. As the Fermi level rises through the gap, the defect's charge goes from +2 to −1, then −2, then −3. (+2/−1) lies 0.90 eV above the valence-band top and 3.33 eV below the conduction-band bottom. It takes more than one electron at once (negative U), and there the charge +1 lies 0.43 eV higher and 0 lies 0.10 eV higher. (−1/−2) isn't settled: it comes out 1.78 eV above the valence-band top and 2.45 eV below the conduction-band bottom, but would move towards the trapped hole's level by as much as that one is too deep. The crossing (−1/−3) doesn't depend on that, and lies 2.07 eV above the valence-band top. (−2/−3) lies 2.36 eV above the valence-band top and 1.87 eV below the conduction-band bottom: its hole traps itself on and around one O (one with 1 Sb and 1 Y neighbours). That comes from the closed shell's own orbital, counted from the band edge, which avoids the self-interaction that spreads such a carrier. This level moves with that edge, so HSE06's shift is no part of its depth. In our tests a carrier that spreads this far over its neighbours came out 0.2 to 0.3 eV too deep in a cell of the usual size.", "At a charge of −3, its 4 nearest O (at first 1.99 to 2.27 Å away) move about 0.2 Å outwards. At a charge of −1, its 4 nearest O (at first 1.99 to 2.27 Å away) move by up to 0.6 Å outwards and 0.1 Å inwards. At a charge of +2, with one unpaired electron and 93% of the atoms' spin on two O, one O atom nearby moves 2.8 Å, into the empty site, and then has 2 O at 1.28 to 1.46 Å. At a charge of −2 the defect has the trapped hole. 30% of its orbital is on one O, with 27% on one Sb and 20% on another O nearby. The first O's bond to Sb, of 1.89 Å, shortens by 0.02 Å, and its bond to Y, of 2.10 Å, lengthens by 0.10 Å. The angle between those two bonds opens from 154° to 163°.", "Formation energy, not settled: 3.64 eV with the Fermi level in mid-gap (3.38 eV at the valence-band top and −2.45 eV at the conduction-band bottom), under the conditions of growth that favour the defect most, with a chemical potential, counted from the element at 0 K, of −1.21 eV for Sb, in equilibrium with solid Y₂Mo₃O₁₂ (structure by analogy), solid SbO₂ from the Materials Project and solid Mo₁₀Sb₂O₃₁ from the Materials Project. Under the conditions that favour it least, it costs 1.17 eV more. Where the energy is below zero, the defect would form until it had moved the Fermi level.", "At a charge of −2 the defect can capture an electron from the conduction-band bottom, which frees 1.87 eV. Its luminescence isn't settled, since its levels aren't, so these numbers are only for information. The atoms then move, by 3.2 amu^½ Å in mass-weighted distance, and give 0.91 eV to phonons, so the emission peaks at 0.96 eV. Of that relaxation, 0.39 eV is the correction for the cell's size, mostly for the ions' polarisation beyond it. The motion and its forces are only those within the cell. By the forces that set off that motion, the phonons' mean energy is 60 meV, and so the Huang–Rhys factor is 15. That makes the band 0.55 eV wide at half its height in the cold, and 0.61 eV at 300 K. The two states' parabolas cross 0.25 eV up, which is the classical barrier to capture without light. Any error in HSE06's gap passes into these energies.", "At a charge of +3 and +1 at least one starting structure didn't settle, or rearranged the whole cell, and is left out. At a charge of −1 or above, the vacancy's holes can bond the anions around it in many ways. So further starting structures brought those anions together, or moved one towards the empty site. The most promising new structures, if any, were also relaxed in r²SCAN, and count where it finds them clearly lower. A still lower one isn't ruled out.", "These further numbers aren't settled. A state at a charge of +3 isn't counted, since the whole cell rearranged. If it is counted, then by r²SCAN's own states, at +3, +2, +1, 0, −1, −2 and −3, without the trapped one, (+3/−1) lies 0.93 eV above the valence-band top."], "on_the_method": {"known_error": "This sort of defect wasn't checked systematically, but donors' levels deeper than 0.1 eV were 0.4 eV from measured ones on average, and anion vacancies' 0.6 eV; formation energies were 0.5 eV off for Schottky and Frenkel pairs, nearly all in halides, and a like calculation of neutral oxygen vacancies was 0.8 eV off."}}, "run_times": {"this_property": ["Our DFT code, r²SCAN single point (52 atoms, 18 k-points): 14 s on 16 vCPUs (AMD EPYC).", "Our DFT code, HSE06 single point with band energies (52 atoms, 8 k-points, bands at 2 k-points): 4.5 min on 32 vCPUs (AMD EPYC).", "Our DFT code, r²SCAN single point with band energies (52 atoms, 3×3×3 k-mesh, bands at 4 k-points): 19 s on 16 vCPUs (AMD EPYC).", "Our DFT code, r²SCAN DFPT Γ-point phonons, permittivity and Born charges with their ground state (52 atoms, 18 k-points, further k-points of its own for the field's response): 5.3 min on 16 vCPUs (AMD EPYC).", "pydefect, finite-size charge corrections, 53 runs: 2 to 4 s each on 4 vCPUs, summing to 2.2 min.", "Its runs, timed or not, include those on the perfect crystal, and any on an element, but not those behind its hull of competing phases."]}}